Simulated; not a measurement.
{"formula": "Ba4Ge2Te5Se3", "space_group": "P1", "property": "effective masses", "method": {"name": "r²SCAN+rVV10 without spin–orbit coupling or phonons, as the bare bands' conductivity masses, averaged over each edge's carriers at 300 K", "program": "The DFT code and BoltzTraP2 26.3.1", "known_error": "In our tests against HSE06 with spin–orbit coupling, r²SCAN's mean masses were 8% off for the electrons of 12 semiconductors and 13% off for the holes of nine, which were mostly too light."}, "notes": ["A carrier's mass is the harmonic mean over directions.", "The distance to the next band is the least at one k-point, among the states within 0.1 eV of the edge.", "Spin–orbit coupling on its heavy atoms can change the masses markedly.", "The remaining notes are on the crystal's structure and ground state.", "Without spin–orbit coupling, a narrow gap in r²SCAN+rVV10 of a compound of Sb, Te, Hg or Tl can be too wide as well as too narrow.", "With spin–orbit coupling a gap in r²SCAN+rVV10 is usually too narrow, so it needn't be nearer the real one than the gap without."], "values": {"electron_mass_mₑ": 0.62, "electron_masses_by_direction_mₑ": {"along c": 0.32, "along a": 0.58, "normal to the ac plane": 22}, "electron_density_of_states_mass_mₑ": 1.6, "effective_density_of_conduction_states_at_300_K_per_cm3": 5.2e+19, "conduction_bottom_at": "Γ", "distance_to_the_next_conduction_band_eV": 0.29, "hole_mass_mₑ": 0.54, "hole_masses_by_direction_mₑ": {"at 4° from a": 0.23, "at 4° from the normal to the ac plane": 1.4, "at 3° from c": 1.8}, "hole_density_of_states_mass_mₑ": 0.75, "effective_density_of_valence_states_at_300_K_per_cm3": 1.6e+19, "valence_top_at": "Γ", "distance_to_the_next_valence_band_eV": 0.33}, "structure": {"cell": {"a": 7.325, "b": 7.487, "c": 9.367, "alpha": 108.38, "beta": 90.02, "gamma": 89.92}, "sites": [["Ba", "1a", 0, 0, 0], ["Ba", "1a", -0.0004, 0.9819, 0.504], ["Ba", "1a", 0.5176, 0.5382, 0.3945], ["Ba", "1a", 0.5214, 0.5242, 0.8809], ["Ge", "1a", 0.0112, 0.5478, 0.645], ["Ge", "1a", 0.5101, 0.9772, 0.2456], ["Te", "1a", 0.0059, 0.371, 0.3608], ["Te", "1a", 0.007, 0.3648, 0.8368], ["Te", "1a", 0.2432, 0.7447, 0.1836], ["Te", "1a", 0.5054, 0.1442, 0.5329], ["Te", "1a", 0.5079, 0.1592, 0.0526], ["Se", "1a", 0.2615, 0.7552, 0.7], ["Se", "1a", 0.7586, 0.7565, 0.7], ["Se", "1a", 0.7617, 0.771, 0.1908]], "relaxed_in": "r²SCAN+rVV10", "starting_structure": "a calculated one from the Materials Project"}, "ground_state": {"method": "r²SCAN+rVV10", "program": "dft", "energy_above_hull_meV_per_atom": 14, "magnetic_order": "none"}, "run_times": {"this_property": ["r²SCAN+rVV10 single point with band energies, 6 runs (14 atoms, 24 k-points): from 26 s (bands at 43 k-points) to 78 s (bands at 294 k-points) on 16 vCPUs (AMD EPYC), summing to 5.3 min.", "BoltzTraP2, band interpolation and Boltzmann transport (14 atoms, 5 bands, 630 irreducible k-points): 22 s on 4 vCPUs (Intel Xeon).", "Together these used 87 vCPU-minutes."]}}